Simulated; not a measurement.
{"formula": "Cu2MgSnTe4", "space_group": "I-42m", "property": "refractive index and optical absorption", "method": {"name": "r²SCAN+rVV10 by independent particles, moved to HSE06's gap, without excitons, local fields, phonons or spin–orbit coupling", "program": "dft", "known_error": "In our tests on 54 crystals with direct gaps over 1.2 eV, it missed the refractive index measured below the gap by 3% on average, while Abbe numbers were about a quarter too high, and absorption near the edge was often only half the measured."}, "notes": ["The onsets share the error of HSE06's gap. In our tests on 80 compounds of Cu or Ag, HSE06 missed the measured gap by 0.35 eV on average, and was usually too narrow.", "The remaining notes are on the crystal's structure and ground state.", "The ground state's two gaps alone don't show whether spin–orbit coupling has inverted the bands.", "r²SCAN+rVV10 puts Cu's and Ag's filled d levels too high, so such a compound's gap is typically 0.6 to 1.1 eV too narrow, and can close.", "With spin–orbit coupling a gap in r²SCAN+rVV10 is usually too narrow, unless the bands are inverted, so it needn't be nearer the real one than the gap without."], "caution": "Some of these results are doubtful; see the notes after them.", "structure": {"cell": {"a": 6.199, "c": 12.294}, "sites": [["Cu", "4d", 0, 0.5, 0.25], ["Mg", "2a", 0, 0, 0], ["Sn", "2b", 0, 0, 0.5], ["Te", "8i", 0.2497, 0.2497, 0.1406]], "relaxed_in": "r²SCAN+rVV10", "starting_structure": "a calculated one from the Open Quantum Materials Database"}, "values": {"refractive_index_at_long_wavelengths": 3.21, "electronic_permittivity": 10.3, "refractive_index_at_589_nm": 2.87, "refractive_index_at_589_nm_by_polarisation": {"across c": 2.77, "along c": 3.06}, "birefringence_at_long_wavelengths": 0.193, "birefringence_at_589_nm": 0.287, "abbe_number": null, "onset_of_direct_absorption_at_1_per_μm_eV": 0.96, "onset_above_band_gap_eV": 0.03, "onset_of_direct_absorption_at_10_per_μm_eV": 1.58, "direct_absorption_at_589_nm_per_μm": 25, "efficiency_of_an_ideal_solar_cell_0.5_μm_thick_by_direct_absorption_percent": 29.4}, "ground_state": {"method": "r²SCAN+rVV10", "program": "dft", "energy_above_hull_meV_per_atom": 28, "magnetic_order": "none"}, "notes_on_the_results": {"notes": ["Every transition is moved up by 0.54 eV, which makes the least direct gap 0.93 eV, as in HSE06. That is also its band gap.", "The transition across r²SCAN+rVV10's least direct gap, at Γ, is allowed: its Kane energy 2|p|²/m is 4.7 eV, as a mean over polarisations (4.2 across c and 5.7 along c). That is summed over the 3 transitions within about 0.03 eV of the lowest.", "The polarisations' onsets lie close together: their spread, from where one reaches 1 per μm to where all do, is 0.01 eV.", "Up to 8 eV, the mean ε₂, smoothed, has peaks of 8.3 at 1.9 eV, 11 at 4.2 eV, 10 at 4.7 eV and 10 at 6.3 eV.", "Light of 589 nm lies above the direct gap, so the index there is the real part of a complex one, which we haven't tested and which can change fast with the wavelength. The mean index doesn't rise from 656 nm to 486, where it is 3.40 and 2.96, so it has no Abbe number.", "Sunlight (AM1.5G) offers 51.8 mA/cm² above the band gap of 0.93 eV, of which a film 500 nm thick on a mirror, with no reflection at its front, absorbs 49.8. With only the radiative loss of a perfect absorber with that gap, a film's efficiency would be 29.4%. That is as uncertain as the absorption near the edge.", "The shift exceeds the gap that it corrects, so the strength of the absorption near the edge is uncertain.", "Spin–orbit coupling, which is left out, narrows the least direct gap by 0.22 eV, and may move the onsets by as much."]}, "run_times": {"this_property": ["HSE06 single point with band energies (8 atoms, 75 k-points, bands at 2 k-points): 72 s on 16 vCPUs (Intel Xeon).", "HSE06 single point (8 atoms, 75 k-points): 34 s on 16 vCPUs (AMD EPYC).", "r²SCAN+rVV10 single point with independent-particle optics, 2 runs (8 atoms, 147 k-points): 36 s (1 k-point for the optics, 11 empty bands) and 2.3 min (42 empty bands) on 4 vCPUs (AMD EPYC).", "Together these used 40 vCPU-minutes."]}}